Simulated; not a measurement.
{"formula": "SrPTe3", "space_group": "P2_1/c", "property": "point defect", "of": {"defect": "C on P's site"}, "method": {"name": "r²SCAN+rVV10 supercell at one k-point, searched from several starting structures in PBEsol, corrected for its size, and set against HSE06's band edges", "program": "VASP 6.6.1, with our DFT code for the band edges and the permittivity, and pydefect 0.10.1 for the correction", "known_error": "Twenty-four acceptors' levels were 0.26 eV from measured ones on average, and mostly too deep; formation energies were 0.5 eV off for Schottky and Frenkel pairs, nearly all in halides, and a like calculation of neutral oxygen vacancies was 0.8 eV off."}, "notes": ["Charges from +1 to −1 were calculated, in a supercell of 60 atoms whose images lie 11.2 Å apart. There, at one mean-value k-point, away from Γ, VASP relaxed nine defect structures with PBEsol, and then, with r²SCAN+rVV10, the best at each charge that the defect held. A relaxation stops, often at its first step in the second functional, once it is predicted to gain under 4 meV more in the first or 8 meV in the second, and that gain is counted. One that runs out of steps may have up to 50 meV left. The size correction (after Kumagai and Oba) uses a static permittivity of 11.3 to 13.6 by axis.", "The remaining notes are on the crystal's structure and ground state.", "The gap in r²SCAN+rVV10 is typically 20 to 30% too narrow, by our tests."], "caution": "Some of these results are doubtful; see the notes after them.", "structure": {"cell": {"a": 7.653, "b": 8.181, "c": 12.729, "beta": 124.59}, "sites": [["Sr", "4e", 0.2223, 0.1022, 0.2546], ["P", "4e", 0.1124, 0.6027, 0.0591], ["Te", "4e", 0.1226, 0.1913, 0.9482], ["Te", "4e", 0.2696, 0.715, 0.9503], ["Te", "4e", 0.3774, 0.0102, 0.7705]], "relaxed_in": "r²SCAN+rVV10", "starting_structure": "a calculated one from the Alexandria database"}, "values": {"host_band_gap_eV": 1.85, "stable_charges": [0, -1], "transition_levels": [{"charges": "0/-1", "above_valence_band_eV": 0.53, "below_conduction_band_eV": 1.32}], "formation_energy_with_fermi_level_at_valence_band_top_eV": {"+1": 2.68, "0": 2.61, "-1": 3.14}, "formation_energy_with_fermi_level_in_mid_gap_eV": 2.22, "growth_for_these_energies": {"favours_the_defect": "most", "chemical_potentials_from_elements_at_0_K_eV": {"C": 0.0, "P": 0.0}, "in_equilibrium_with": ["the phases into which the crystal would decompose, in its place", "elemental C", "elemental P"]}, "unpaired_electrons": {"0": 1, "-1": 0}, "capture_of_a_carrier": {"charge_before": 0, "captures": "electron", "zero_phonon_line_eV": 1.32, "relaxation_energy_eV": 0.18, "mean_phonon_energy_meV": 18, "huang_rhys_factor": 10.2, "classical_barrier_to_nonradiative_capture_eV": 1.74, "emission_peak_if_radiative_eV": 1.13, "emission_width_at_300_K_eV": 0.23}}, "ground_state": {"method": "r²SCAN+rVV10", "program": "our DFT code", "energy_above_hull_meV_per_atom": 32, "magnetic_order": "none"}, "notes_on_the_results": {"notes": ["Aligned by the mean electrostatic potential, HSE06's valence-band top lies 0.26 eV below r²SCAN+rVV10's, and its conduction-band bottom 0.17 eV above r²SCAN+rVV10's, whose gap is 1.42 eV with the supercell's settings. These values leave out spin–orbit coupling, which narrows the ground state's gap by 0.06 eV. Unless it is said below, a deep level stays put while those edges move, so its depth changes by that edge's shift.", "No positive state was found to be stable in the gap (though the crossing (+1/0) lies only 0.07 eV inside the valence band).", "At a charge of −1, it has 1 P at 1.84 Å and 3 Te at 2.20 Å, where P had 1 P at 2.26 Å and 3 Te at 2.43 to 2.47 Å. At a charge of 0, with one unpaired electron and 55% of the atoms' spin on two Te, it has 1 P at 1.82 Å and 3 Te at 2.18 to 2.21 Å, where P had 1 P at 2.26 Å and 3 Te at 2.43 to 2.47 Å.", "These energies put the crystal 32 meV per atom above its competing phases of other formulas, so it is taken as level with them, which narrows the chemical potentials' range or fixes them.", "At a charge of 0 the defect can capture an electron from the conduction-band bottom, which frees 1.32 eV. The atoms then move, by 3.4 amu^½ Å in mass-weighted distance, and give 0.18 eV to phonons, so the emission peaks at 1.13 eV. Of that relaxation, 0.05 eV is the correction for the cell's size, mostly for the ions' polarisation beyond it. The motion and its forces are only those within the cell. By the forces that set off that motion, the phonons' mean energy is 18 meV, and so the Huang–Rhys factor is 10. That makes the band 0.14 eV wide at half its height in the cold, and 0.23 eV at 300 K. The two states' parabolas cross 1.7 eV up, which is the classical barrier to capture without light. Any error in HSE06's gap passes into these energies. Stiff modes rule the phonons' mean energy, so the Huang–Rhys factor is a lower bound. In our tests in GaN, this method's emission peaks were 0.15 to 0.9 eV too low.", "At a charge of +1 at least one starting structure didn't settle, or rearranged the whole cell, and is left out.", "At a charge of +1, where it isn't stable, the last carriers may be the band's own, which only so small a cell holds near the defect. Only the nearest neighbours are listed, so longer bonds may be left out."]}, "run_times": {"this_property": ["Our DFT code, r²SCAN single point (20 atoms, 18 k-points): 14 s on 4 vCPUs (Intel Xeon).", "Our DFT code, r²SCAN single point (20 atoms, 60 k-points): 16 s on 16 vCPUs (AMD EPYC).", "Our DFT code, r²SCAN single point with band energies, 4 runs (20 atoms): from 18 s (36 k-points, bands at 4 k-points) to 29 s (18 k-points, bands at 70 k-points) on 16 vCPUs, summing to 96 s.", "Our DFT code, r²SCAN single point with band energies (20 atoms, 18 k-points, bands at 8 k-points): 21 s on 4 vCPUs (Intel Xeon).", "Our DFT code, HSE06 single point with band energies (20 atoms, 24 k-points, bands at 6 k-points): 9.5 min on 32 vCPUs (Intel Xeon).", "Our DFT code, r²SCAN DFPT Γ-point phonons, permittivity and Born charges with their ground state (20 atoms, 24 k-points, further k-points of its own for the field's response): 1.8 min on 16 vCPUs (AMD EPYC).", "pydefect, finite-size charge corrections, 11 runs: 2 to 3 s each on 4 vCPUs (AMD EPYC), summing to 30 s.", "Its runs, timed or not, include those on the perfect crystal, and any on an element, but not those behind its hull of competing phases."]}}